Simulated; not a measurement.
{"formula": "Pd4P", "space_group": "Pm", "property": "orbital make-up of the electronic states", "method": {"name": "r²SCAN, with Löwdin's projections of the states", "program": "our DFT code", "known_error": "In our tests on 61 crystals, our DFT code and VASP agreed within 0.05 eV on a centre and 1 point on a share nine times in ten, but another choice of orbitals often changes a share by 10 to 60% of itself, and typically moves a centre by 0.1 eV, or by 0.3 for an early metal's d and 0.7 for a metal's p."}, "notes": ["Our DFT code projects the states on free atoms' orbitals, made orthogonal by Löwdin's method, and our own script averages over energy, so counts and shares are approximate.", "A shell's centre is the mean energy of the middle 80% of its filled states, over all its element's atoms, and its marks are the means around their 10% and 90% points. Its count includes its share of the bonds, so a formally empty shell has one too.", "Energies are from the Fermi level, and states are counted down to −12 eV, or −17 for P 3p. A shell may have gaps between its marks, so its centre is a mean and needn't be a level. Weight in a distant band can pull a mark far out, and the centre too.", "Densities of states are of both spins, and are converged to about 5%, except beside narrow peaks and in dips. Those at the Fermi level are averaged over about 0.1 eV, so beside a steep edge they take in its tail.", "The rest of the states lies in shells that aren't named, such as most elements' outer s, or in no orbital, as between the atoms. Most metals' empty p shells aren't projected on, so their neighbours' counts and shares take in part of that weight."], "structure": {"cell": {"a": 5.148, "b": 7.562, "c": 5.713, "beta": 90.02}, "sites": [["Pd", "1a", 0, 0, 0], ["Pd", "1a", 0.2479, 0, 0.503], ["Pd", "1b", 0.5093, 0.5, 0.4472], ["Pd", "1b", 0.7236, 0.5, 0.9626], ["Pd", "2c", 0.0473, 0.3144, 0.3029], ["Pd", "2c", 0.2058, 0.3162, 0.8133], ["Pd", "2c", 0.5457, 0.1921, 0.1664], ["Pd", "2c", 0.7026, 0.1901, 0.6624], ["P", "1a", 0.4184, 0, 0.8762], ["P", "1a", 0.8329, 0, 0.3689], ["P", "1b", 0.9206, 0.5, 0.6054]], "relaxed_in": "r²SCAN", "starting_structure": "a calculated one from the Materials Project"}, "values": {"filled_shells": {"Pd 4d": {"electrons_per_atom": 9.2, "centre_eV": -2.96, "lower_mark_eV": -5.3, "upper_mark_eV": -1.1}, "P 3p": {"electrons_per_atom": 3.3, "centre_eV": -5.84, "lower_mark_eV": -7.3, "upper_mark_eV": -1.5}}, "states_at_the_fermi_level_per_eV_per_atom": 0.35, "mean_states_per_eV_per_atom_in_ranges_from_the_fermi_level": {"−1.5 to 0 eV": 1.06, "−0.3 to 0 eV": 0.45, "0 to 0.3 eV": 0.34, "0 to 1.5 eV": 0.33}, "shares_at_the_fermi_level_percent": {"Pd 4d": 61, "P 3p": 19, "the rest": 21}, "states_at_the_fermi_level_per_eV_per_atom_of_its_element": {"Pd 4d": 0.26, "P 3p": 0.32}}, "ground_state": {"method": "r²SCAN", "program": "our DFT code", "energy_above_hull_meV_per_atom": 18, "magnetic_order": "none"}, "notes_on_the_results": {"notes": ["Within 1.5 eV of the Fermi level the density of states, per eV and atom and averaged over about 0.1 eV, is highest (1.79) at −1.35 eV. Within 1.5 eV of the Fermi level it is lowest (0.25) at +1.35 eV."]}, "run_times": {"this_property": ["Our DFT code, r²SCAN single point with density of states (15 atoms, 210 k-points, 1,404-point k-mesh for the density of states): 3.5 min on 16 vCPUs (Intel Xeon)."]}}